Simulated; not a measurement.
{"material": "amorphous SiO₂/largely crystalline HfO₂ with an oxide layer of 75% Lu and 25% Sc", "family": "dipole layers between amorphous silica and largely crystalline hafnia", "design": {"dopant": "Sc", "codopant": "Lu", "share": 75}, "added_cations_1e14_per_cm2": {"Lu": 5.44, "Sc": 1.81}, "method": "Learned potentials made this structure. NEP89 quenched the two films, and PET-MAD relaxed them, and then, with every mass set to 25 u, melted the middle of the stack at 5000 K, held it at 3200 K for 4.5 ps, cooled it to 1400 K in 9 ps and then to 100 K, and relaxed it. r²SCAN at 500 eV (PAW, Γ point, dipole correction) then relaxed it for up to 12 steps, towards 0.12 eV/Å. Atoms tagged 0 stayed where the potentials put them, and those tagged 2 moved as one body. The undoped stacks' and crystalline oxides' values were calculated beforehand in the DFT code, with the same PAW files. A threshold shift is the vacuum step of a blank, which is the same stack with a layer of HfO₂, less this stack's.", "check_against_measurements": "This method missed its check: for six elements, differences between mean shifts were 0.32 V off, where 0.25 was allowed and predicting no change gives 0.44. That supports a large change's direction, and not its size. The other quantities are unchecked. No measured shift was compared for Lu. Measured with Sc alone, in other stacks: −0.05 V for a whole film of its oxide, with fixed charge taken out (Adachi et al., ECS Transactions 11(4), 157, 2007).", "limits": "There is no silicon channel, gate metal or fixed charge, and the layer was put at the interface by hand. The potentials have no explicit long-range electrostatics. PET-MAD's energies favour large dipoles more than r²SCAN's do, so it probably exaggerates differences between layers. The slab's free faces can set its gap. The melt's height is fixed by an assumed volume for each oxide, which the added thickness mostly repeats.", "note": "This is one small glass. Its step scatters from glass to glass by 0.6 to 1.2 V, depending on the layer, so only the mean of many is a prediction. A state's shares are as the DFT code divides it among the atoms, and another division would give other shares.", "zero_of_the_shifts": "The blank only adds HfO₂ to HfO₂, which should shift nothing, yet its vacuum step lies 0.26 ± 0.05 V from that of the stack with no layer, for an unknown cause. So the zero of these shifts is unsure by about that much, and those from the blank were mostly more negative than the measured ones. This layer's mean shift is negative from the blank and positive from the stack with no layer, so the calculation doesn't show which way it moves a threshold.", "threshold_shift_of_all_cells_V": {"mean": -0.256, "standard_error": 0.078, "cells": 124, "mean_from_the_stack_with_no_layer": 0.012}, "r2SCAN": {"vacuum_step_hafnia_less_silica_eV": -1.735, "slab_gap_eV": 3.715, "highest_filled_state_shares": {"Si": 0.04, "O": 0.94, "Hf": 0.0, "Lu": 0.02, "Sc": 0.0}, "lowest_empty_state_shares": {"Si": 0.0, "O": 0.44, "Hf": 0.56, "Lu": 0.0, "Sc": 0.0}, "threshold_shift_V": 0.195, "largest_force_left_eV_per_angstrom": 0.116, "dopants": {"Lu": {"effective_coordination_number": 5.03, "oxygen_bond_angstrom": 2.195, "share_of_its_oxygens_on_Si": 0.43, "share_of_its_oxygens_on_Hf": 0.64}, "Sc": {"effective_coordination_number": 4.97, "oxygen_bond_angstrom": 2.097, "share_of_its_oxygens_on_Si": 0.4, "share_of_its_oxygens_on_Hf": 0.6}}, "Si_O_Si_bridges": 40, "oxygens_on_one_Si": 16, "O_O_bonds": 0}, "structure_from_the_learned_potentials": {"cell_angstrom": [10.5, 10.5, 30.0], "elements": "Si O Si O O O O Si Si Si O Si Si O O O O O Si O O O Si Si O O Si O O Si Si O Si O O O O O Si O O Si O O O O O Si Si O O O O Si Si O O O O O O Si Si O O O O Si O Si O O O Hf Hf O Hf Hf O Hf Hf O O O O O O O O O Hf Hf Hf O O O O O O O Hf Hf Hf Hf O O O O Hf O O O Hf O O Hf O O O O O Hf O O O O O Hf O O O O Hf O Hf Hf Hf Hf O O O O O Hf O O O O Lu Lu Lu O Lu Lu Sc O O O Lu Sc O O O O", "tags": "11111001000011011001110101010110000100111000010100101100000111001011101122211121121121111122211112121112121211111212221211212212111211111211122111111111111111111111", "positions_angstrom": [[6.583, 6.92, 10.135], [2.318, 6.693, 13.493], [4.967, 1.669, 14.298], [3.78, 1.401, 13.107], [7.502, 0.687, 10.432], [4.228, 0.771, 6.444], [3.615, 0.023, 8.798], [0.23, 5.232, 10.1], [8.544, 1.323, 6.56], [1.654, 8.799, 7.064], [7.317, 7.693, 6.541], [6.32, 3.353, 6.596], [1.801, 8.395, 17.364], [7.144, 3.265, 10.522], [10.498, 6.438, 8.985], [2.582, 4.194, 12.955], [4.936, 3.018, 15.208], [3.289, 8.769, 6.895], [4.272, 9.977, 7.414], [7.024, 8.354, 10.717], [0.946, 9.596, 12.388], [5.96, 5.372, 13.866], [1.027, 1.058, 6.275], [5.812, 2.977, 9.651], [3.034, 5.487, 8.461], [4.909, 1.915, 10.532], [7.544, 6.204, 7.184], [9.285, 4.635, 10.444], [8.376, 9.32, 8.424], [4.976, 1.102, 11.911], [7.92, 4.473, 11.292], [3.107, 3.1, 7.57], [0.102, 6.146, 7.405], [7.594, 2.522, 6.011], [7.888, 10.376, 6.144], [8.212, 3.836, 12.737], [9.104, 5.886, 6.877], [1.35, 9.315, 8.606], [6.609, 6.846, 14.194], [9.901, 10.465, 10.248], [1.833, 9.6, 18.536], [2.081, 4.222, 8.105], [1.308, 1.248, 7.881], [0.946, 4.78, 7.098], [2.177, 1.953, 5.497], [0.037, 1.556, 12.301], [8.712, 1.345, 8.204], [6.703, 9.172, 12.106], [7.343, 9.203, 7.144], [6.665, 4.953, 6.603], [6.241, 8.003, 13.157], [1.139, 9.95, 6.017], [5.303, 10.038, 11.836], [4.072, 5.668, 9.699], [8.544, 0.18, 9.328], [5.803, 9.532, 7.536], [6.145, 2.661, 8.074], [0.892, 7.412, 6.756], [7.179, 6.339, 8.762], [6.074, 1.766, 13.028], [1.207, 4.029, 9.496], [0.516, 0.24, 11.388], [2.012, 0.276, 8.992], [4.918, 3.121, 5.759], [3.393, 5.83, 11.13], [10.025, 1.533, 5.915], [1.814, 0.76, 10.508], [2.3, 5.654, 12.264], [4.969, 4.34, 9.665], [3.613, 2.255, 6.27], [5.013, 6.98, 9.704], [7.856, 10.001, 12.826], [1.916, 9.574, 22.654], [8.922, 7.902, 23.784], [0.183, 5.466, 22.176], [0.205, 6.333, 20.13], [8.929, 2.569, 21.553], [1.383, 2.699, 13.465], [8.932, 4.476, 22.682], [3.534, 5.4, 18.333], [5.389, 7.807, 19.984], [7.173, 6.657, 23.912], [0.185, 8.917, 20.431], [7.16, 3.55, 21.093], [5.42, 1.51, 23.358], [1.857, 1.543, 19.573], [8.144, 6.607, 14.647], [5.147, 4.171, 18.009], [8.58, 6.8, 18.111], [10.348, 4.811, 16.369], [3.663, 0.174, 23.191], [7.164, 0.174, 23.203], [5.42, 7.91, 23.778], [0.212, 7.02, 14.878], [1.762, 4.39, 18.393], [7.124, 8.836, 20.322], [8.896, 1.505, 19.771], [3.675, 9.096, 24.494], [2.635, 7.279, 18.28], [8.923, 1.506, 23.374], [7.147, 5.287, 18.381], [8.916, 0.502, 16.192], [0.048, 0.316, 19.424], [3.683, 5.469, 22.174], [3.636, 6.205, 20.258], [1.922, 1.51, 23.356], [7.079, 1.0, 21.387], [1.911, 7.003, 21.978], [5.207, 5.033, 15.649], [3.681, 1.032, 21.35], [7.308, 1.069, 17.51], [0.362, 7.61, 17.466], [1.916, 2.552, 21.537], [5.433, 4.483, 22.671], [7.695, 9.258, 16.169], [0.162, 0.172, 23.201], [5.413, 7.002, 21.972], [3.672, 6.655, 23.915], [5.441, 6.72, 18.297], [0.168, 9.092, 24.503], [3.678, 3.555, 21.064], [7.246, 0.281, 19.407], [7.162, 9.095, 24.503], [5.248, 0.516, 15.383], [1.932, 4.48, 22.673], [0.173, 6.651, 23.921], [7.142, 6.219, 20.25], [7.188, 5.466, 22.174], [0.183, 3.575, 21.116], [3.292, 5.387, 16.262], [7.077, 4.641, 16.414], [5.422, 9.575, 22.642], [3.682, 0.354, 19.368], [0.192, 4.151, 13.913], [10.368, 5.391, 18.249], [8.914, 7.856, 19.948], [5.427, 2.549, 21.551], [1.919, 7.906, 23.783], [5.349, 9.612, 18.538], [8.832, 4.3, 18.773], [0.215, 1.041, 21.407], [8.926, 6.999, 21.976], [8.916, 9.57, 22.657], [1.922, 7.894, 20.166], [5.675, 7.144, 15.556], [10.432, 1.131, 17.497], [0.868, 5.768, 11.478], [8.663, 1.948, 14.859], [5.484, 2.121, 17.273], [1.292, 8.64, 14.187], [8.718, 4.251, 14.812], [7.039, 5.831, 11.266], [1.687, 2.348, 17.364], [5.649, 9.134, 16.41], [9.243, 7.846, 16.008], [10.166, 9.592, 15.418], [1.823, 2.338, 15.277], [8.929, 9.621, 18.791], [8.236, 1.51, 12.407], [1.342, 5.471, 15.012], [2.53, 8.764, 16.004], [5.439, 1.58, 19.52], [3.564, 1.34, 17.599], [3.653, 8.93, 20.378]]}, "structure_after_r2SCAN": {"cell_angstrom": [10.5, 10.5, 30.0], "elements": "Si O Si O O O O Si Si Si O Si Si O O O O O Si O O O Si Si O O Si O O Si Si O Si O O O O O Si O O Si O O O O O Si Si O O O O Si Si O O O O O O Si Si O O O O Si O Si O O O Hf Hf O Hf Hf O Hf Hf O O O O O O O O O Hf Hf Hf O O O O O O O Hf Hf Hf Hf O O O O Hf O O O Hf O O Hf O O O O O Hf O O O O O Hf O O O O Hf O Hf Hf Hf Hf O O O O O Hf O O O O Lu Lu Lu O Lu Lu Sc O O O Lu Sc O O O O", "tags": "11111001000011011001110101010110000100111000010100101100000111001011101122211121121121111122211112121112121211111212221211212212111211111211122111111111111111111111", "positions_angstrom": [[6.546, 6.876, 10.128], [2.124, 6.68, 13.497], [4.584, 1.45, 14.091], [3.469, 1.283, 12.83], [7.501, 0.622, 10.449], [4.228, 0.771, 6.444], [3.615, 0.023, 8.798], [0.181, 5.206, 10.079], [8.544, 1.323, 6.56], [1.654, 8.799, 7.064], [7.317, 7.693, 6.541], [6.32, 3.353, 6.596], [1.23, 8.041, 17.183], [7.09, 3.212, 10.424], [10.498, 6.438, 8.985], [2.331, 4.201, 13.086], [4.452, 2.758, 15.027], [3.289, 8.769, 6.895], [4.272, 9.977, 7.414], [6.982, 8.31, 10.705], [0.875, 9.501, 12.268], [5.362, 5.186, 13.54], [1.027, 1.058, 6.275], [5.737, 2.971, 9.607], [3.034, 5.487, 8.461], [4.805, 1.874, 10.388], [7.544, 6.204, 7.184], [9.245, 4.577, 10.42], [8.376, 9.32, 8.424], [4.748, 1.0, 11.717], [7.853, 4.394, 11.217], [3.107, 3.1, 7.57], [0.102, 6.146, 7.405], [7.594, 2.522, 6.011], [7.888, 10.376, 6.144], [8.003, 3.697, 12.652], [9.104, 5.886, 6.877], [1.35, 9.315, 8.606], [6.099, 6.603, 13.932], [9.914, 10.37, 10.143], [1.217, 9.228, 18.359], [2.081, 4.222, 8.105], [1.308, 1.248, 7.881], [0.946, 4.78, 7.098], [2.177, 1.953, 5.497], [-0.156, 1.418, 12.226], [8.712, 1.345, 8.204], [6.444, 9.067, 12.047], [7.343, 9.203, 7.144], [6.665, 4.953, 6.603], [5.832, 7.86, 12.976], [1.139, 9.95, 6.017], [5.092, 9.944, 11.624], [4.02, 5.651, 9.737], [8.544, 0.18, 9.328], [5.803, 9.532, 7.536], [6.145, 2.661, 8.074], [0.892, 7.412, 6.756], [7.179, 6.339, 8.762], [5.775, 1.616, 12.918], [1.194, 4.022, 9.493], [0.452, 0.172, 11.31], [2.012, 0.276, 8.992], [4.918, 3.121, 5.759], [3.325, 5.751, 11.173], [10.025, 1.533, 5.915], [1.775, 0.766, 10.508], [2.194, 5.636, 12.28], [4.914, 4.329, 9.684], [3.613, 2.255, 6.27], [4.968, 6.952, 9.74], [7.511, 9.885, 12.894], [1.257, 9.15, 22.415], [8.263, 7.479, 23.546], [-0.476, 5.042, 21.937], [-0.415, 5.936, 19.91], [8.268, 2.147, 21.323], [1.195, 2.534, 13.331], [8.272, 4.053, 22.443], [2.955, 5.003, 18.1], [4.739, 7.397, 19.744], [6.514, 6.234, 23.674], [-0.46, 8.522, 20.205], [6.506, 3.137, 20.852], [4.761, 1.087, 23.12], [1.217, 1.16, 19.347], [7.607, 6.285, 14.425], [4.586, 3.782, 17.882], [7.997, 6.42, 17.935], [9.837, 4.69, 16.128], [3.004, -0.248, 22.953], [6.505, -0.249, 22.964], [4.76, 7.488, 23.539], [-0.285, 6.803, 14.499], [1.167, 3.988, 18.136], [6.472, 8.43, 20.094], [8.241, 1.117, 19.535], [3.016, 8.674, 24.256], [2.011, 6.884, 18.083], [8.264, 1.083, 23.136], [6.529, 4.896, 18.142], [8.333, 0.159, 15.973], [-0.603, -0.069, 19.2], [3.024, 5.046, 21.936], [3.008, 5.796, 20.028], [1.263, 1.087, 23.118], [6.435, 0.588, 21.158], [1.252, 6.58, 21.739], [4.646, 4.801, 15.325], [3.022, 0.618, 21.121], [6.657, 0.662, 17.276], [-0.222, 7.295, 17.203], [1.258, 2.137, 21.302], [4.774, 4.06, 22.433], [7.166, 8.895, 15.933], [-0.497, -0.251, 22.963], [4.754, 6.579, 21.733], [3.013, 6.232, 23.676], [4.81, 6.335, 18.043], [-0.491, 8.669, 24.264], [3.019, 3.139, 20.837], [6.597, -0.124, 19.176], [6.503, 8.672, 24.264], [4.749, 0.244, 15.13], [1.273, 4.057, 22.434], [-0.486, 6.228, 23.682], [6.482, 5.804, 20.014], [6.529, 5.044, 21.935], [-0.479, 3.167, 20.869], [2.755, 5.075, 16.054], [6.473, 4.39, 16.149], [4.762, 9.152, 22.404], [3.052, -0.06, 19.15], [-0.126, 3.831, 13.835], [9.764, 5.02, 18.052], [8.262, 7.472, 19.719], [4.771, 2.132, 21.315], [1.26, 7.482, 23.544], [4.72, 9.215, 18.328], [8.227, 3.889, 18.445], [-0.445, 0.636, 21.177], [8.266, 6.576, 21.738], [8.257, 9.146, 22.418], [1.275, 7.498, 19.955], [5.147, 6.887, 15.289], [9.813, 0.77, 17.29], [0.781, 5.742, 11.471], [8.185, 1.72, 14.746], [4.856, 1.772, 17.076], [0.878, 8.469, 14.053], [8.307, 4.02, 14.725], [7.003, 5.774, 11.249], [1.104, 1.945, 17.154], [5.109, 8.846, 16.17], [8.748, 7.532, 15.702], [9.653, 9.33, 15.218], [1.48, 1.909, 15.088], [8.286, 9.24, 18.577], [8.028, 1.383, 12.429], [0.911, 5.306, 14.791], [2.044, 8.471, 15.894], [4.8, 1.182, 19.309], [2.965, 0.929, 17.387], [3.017, 8.522, 20.168]]}, "run_times": ["melt and quench of 2 cells with the learned potential PET-MAD, 64 runs (164 atoms): 2,024 to 5,140 s each on 4 vCPUs (AMD EPYC, Intel Xeon).", "r²SCAN relaxation, 128 runs (164 atoms): 130 to 1,020 s each on 16 vCPUs (AMD EPYC, Intel Xeon).", "HSE06 single point, 4 runs (164 atoms): 425 to 596 s each on 16 vCPUs (AMD EPYC)."]}